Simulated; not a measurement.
{"formula": "Y2PtAuIn4", "space_group": "Amm2", "property": "Mössbauer parameters", "of": {"nucleus": "197Au"}, "method": {"name": "r²SCAN", "program": "dft", "known_error": "Those of linear gold(I) were 11 to 38% too small, and those of square-planar gold(III) up to 1.9 mm/s off, most of all where the measured one is near zero."}, "notes": ["Spin–orbit coupling is left out, which can move the gradients at and beside Pt, Au and In. In our tests it moved some heavy elements' by next to nothing, and Bi's in Bi₂Se₃ by over half.", "The line was fitted to shifts from −1.47 to +2.45 mm/s, so one outside that range may be further off."], "structure": {"cell": {"a": 7.411, "b": 4.524, "c": 10.651}, "sites": [["Y", "2a", 0, 0, 0], ["Y", "2b", 0.5, 0, 0.1534], ["Pt", "2a", 0, 0, 0.2847], ["Au", "2b", 0.5, 0, 0.8665], ["In", "4c", 0.1976, 0, 0.7095], ["In", "4c", 0.2953, 0, 0.4419]], "relaxed_in": "r²SCAN", "starting_structure": "a calculated one from the Open Quantum Materials Database"}, "values": {"sites": {"Au": {"isomer_shift_mm_per_s": null, "quadrupole_splitting_mm_per_s": 1.25, "Vzz_1e21_V_per_m2": 11.4, "asymmetry": 0.44, "Vzz_axis": "along a"}}}, "ground_state": {"method": "r²SCAN", "program": "dft", "energy_above_hull_meV_per_atom": 23, "magnetic_order": "none"}, "notes_on_the_results": {"notes": ["The parameters are for atoms at rest. Velocities are for the γ ray of 77.3 keV. The splitting has the sign of eQVzz, for the ground level's tabulated quadrupole moment Q of +547 mb (Stone, IAEA, INDC(NDS)-0833, 2021).", "At Au the isomer shift comes out as +3.58 mm/s.", "By Löwdin's projections in the DFT code, Au's d orbitals hold 9.56 electrons, and dxy + dx²−y² − (dxz + dyz)/2 − dz² is 0.00, with z along the axis of Vzz. These counts move charge from anions to cations, so they compare only between sites with like neighbours, and to about 0.03 electron. A positive imbalance makes Vzz more positive, but uneven p orbitals, which aren't counted, often outweigh it.", "The isomer shift is against a source in Pt, from the density at the nucleus by a straight line that is fitted to the measured shifts of 12 sites. It misses those by nearly a fifth of their range, so the shift isn't given as a value."]}, "run_times": {"this_property": ["r²SCAN single point with electric field gradients (8 atoms, 2,240 k-points): 3.2 min on 4 vCPUs (Intel Xeon).", "r²SCAN single point with electric field gradients on a coarser k-mesh as a check (8 atoms, 1,120 k-points): 50 s on 4 vCPUs (Intel Xeon).", "r²SCAN single point (8 atoms, 540 k-points): 45 s on 4 vCPUs (AMD EPYC).", "Together these used 19 vCPU-minutes."]}}